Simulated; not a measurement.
{"formula": "LaRh", "space_group": "Pnma", "property": "electric field gradients and quadrupole couplings", "method": {"name": "r²SCAN", "program": "dft", "known_error": "In our tests on 74 crystals, 83 quadrupole couplings of various elements lay typically 10% from the measured ones, and within 25% four times in five, though small ones can be far off."}, "notes": ["The gradients are for atoms at rest. Vzz is the tensor's principal value of largest size. A coupling is the size of eQVzz/h, for the isotope's tabulated quadrupole moment Q (Stone, IAEA, INDC(NDS)-0833, 2021)."], "caution": "Some of these results are doubtful; see the notes after them.", "structure": {"cell": {"a": 7.645, "b": 4.151, "c": 5.959}, "sites": [["La", "4c", 0.1783, 0.25, 0.1506], ["Rh", "4c", 0.0561, 0.25, 0.6562]], "relaxed_in": "r²SCAN", "starting_structure": "a calculated one from the Alexandria database"}, "values": {"sites": {"La": {"Vzz_1e21_V_per_m2": -7.65, "asymmetry": 0.22, "Vzz_axis": "at 59° to its shortest bond (to Rh)", "isotope": "139La", "quadrupole_coupling_size_MHz": 38.1, "highest_NQR_line_MHz": 8.12}, "Rh": {"Vzz_1e21_V_per_m2": 6.54, "asymmetry": 0.63}}}, "ground_state": {"method": "r²SCAN", "program": "dft", "energy_above_hull_meV_per_atom": 62, "magnetic_order": "none"}, "notes_on_the_results": {"notes": ["At Rh, a coarser mesh of k-points may change the gradient by up to a quarter, or by 0.04 × 10²¹ V/m² where it is small.", "The remaining notes are on the crystal's structure and ground state.", "The crystal lies 62 meV per atom above another structure of this formula, one from Alexandria in space group P6_3/mmc.", "Another structure of this formula, one from the Materials Project in space group Cmcm, lies 19 meV per atom below the crystal."]}, "run_times": {"this_property": ["r²SCAN single point with electric field gradients, 2 runs (8 atoms): 20 s (1,008 k-points) and 26 s (2,080 k-points) on 16 vCPUs (Intel Xeon)."]}}